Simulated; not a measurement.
{"title": "F• breaking the Si–Ge back bond of (*Ge)₂SiF₂, from the Si side, on Si(100)-(2×1), with one F on each dimer atom (after 1 F₂)", "sort": "a radical's attack on a back bond", "process": "chemical etching, by neutral molecules or atoms in a vacuum, with no ions, light or solvent", "equation": "(*Ge)₂SiF₂ + F(g) → (*Ge)SiF₃ + *Ge•", "notation": "A star marks an atom that is bound to the rest of the solid, a dot a dangling bond, and (g) one molecule or atom in the gas.", "surface": "Si(100)-(2×1), with one F on each dimer atom. Ge took the place of three of the Si atoms that bind the reacting atom to the solid. The surface had already been through (*Ge)₂(*GeF)SiF + F₂(g) → (*Ge)₂SiF₂ + *GeF₂. Each earlier step gave the lowest such product that a search found, whatever its barrier.", "molecules": ["F, fluorine atom"], "series": [{"series": "A radical breaks one of a surface atom's bonds (the etchant: F; the surface: Si(100)-(2×1), with one F on each dimer atom; the site: 1; the atom's end groups: F₂; the atom's bonds to the solid: 2; the atom that the radical attacks: the reacting one; the earlier steps: 1 × F₂; the kind of bond: one to the solid)", "what_changes": "the atom's replaced neighbours, and where an atom has unlike bonds the one that breaks", "here": "3 Ge, bond to *Ge (a back bond)"}, {"series": "A radical breaks one of a surface atom's bonds (the etchant: F; the surface: Si(100)-(2×1), with one F on each dimer atom; the site: 1; the atom's end groups at first: F; the atom that the radical attacks: the reacting one; the atom's replaced neighbours: 3 Ge; the kind of bond: one to the solid; the earlier steps' gas: F₂)", "what_changes": "the number of earlier steps on that atom, and where an atom has unlike bonds the one that breaks", "here": "1, (*Ge)₂SiF₂, bond to *Ge (a back bond)"}, {"series": "A radical breaks one of a surface atom's bonds (the etchant: X; the surface: Si(100)-(2×1), with one X on each dimer atom; the site: 1; the bond: to *Ge (a back bond); the atom's end groups: X₂; the atom's bonds to the solid: 2; the atom that the radical attacks: the reacting one; the earlier steps: 1 × X₂; the atom's replaced neighbours: 3 Ge)", "what_changes": "the halogen X", "here": "F"}], "method": {"slab": "The slab was cut from the bulk crystal, with 7 atomic layers and an H-capped back. The lowest 2 layers and their H are held. For this record DFT relaxed all but the 32 held atoms of the slab's 82 (Ge₃Si₅₃H₁₆F₁₀), in a periodic cell of 10.87 by 10.87 Å at 90° (1.18 nm²) that is 25 Å high.", "dft": "Plane-wave PAW DFT, with a cutoff of 570 eV (around which the plane waves fade out), a 2×2 mesh of k-points shifted from Γ by 0.5 and 0.5 of a step, Gaussian smearing of 0.01 eV and a dipole correction. Each gas is one molecule in a box, at the same cutoff. Structures were converged on r²SCAN+rVV10's own forces, to 0.03 eV/Å unless a doubt says otherwise, by our optimiser, in which a learned potential only chooses the next point. Each energy is then a single point with a search for lower electronic states, magnetic ones included. The values in HSE06-D3(BJ), rev-vdW-DF2 and RPBE are such single points on r²SCAN+rVV10's structures, and not those methods' own minima or saddles. RPBE has no dispersion term, so can put a state that dispersion binds, as it does a large adsorbed molecule, far too high.", "search": "Paths were searched with the potential PET-MAD (PET-MAD-S 1.6, learned from r²SCAN without spin), with D3(BJ) added. From 2 choices of reacting atoms it relaxed 112 poses with the bonds half made, tried to climb from 9 of them to saddles, and drove the bonds from 10 other starts, and found 14 paths, repeats included. The lowest paths, if any, were then tried in DFT. A lower path, or another reaction altogether, may exist. Any barrier between the gas and the path's start wasn't searched for in DFT. Beside those counts, a second search from 24 new starts, with another learned potential, offered DFT no further path. Paths that begin after some other reaction were refused. The lowest product was also sought by a second search, from new starts. Products with no other broken bond were also sought from every side of the bond. DFT's best path from those searches began with the radical already bound, with its top at -3.55 eV from the reactants apart in r²SCAN+rVV10. In a further try DFT led the etchant to the bond along 5 open lines, which PET-MAD had helped to choose. On a line, one of the etchant's atoms was held near points 0.2 Å apart while the rest relaxed roughly, and was then let go. Saddles were sought freely from the humps of any line that ended as asked. Of 5 starts, 5 gave the step's new bonds with no other change, and none took the etchant to another atom or bond. The path that is given came from that try.", "clusters": "A value “on a cluster” is the slab's in HSE06-D3(BJ), plus the named method's less HSE06-D3(BJ)'s on H12F3Ge2Si4, which is cut from each structure around the reacting atoms, with H on its 12 cut bonds. A gas is its own cluster. Those runs are the DFT code's, all-electron and scalar-relativistic, with the functionals in x2c-TZVPPall with added diffuse functions, and with no counterpoise correction. CCSD(T) is on restricted Hartree–Fock orbitals, with a frozen core and frozen natural orbitals, in x2c-TZVPPall, and MP2 adds the step to x2c-QZVPPall with diffuse functions, without extrapolating. Whatever the cluster leaves out, such as most of a molecule's binding by dispersion, stays the hybrid's. As a test of the cut, the change from r²SCAN+rVV10 to HSE06-D3(BJ) in the reaction energy differs by 0.05 eV between cluster and slab, or 1% of that value.", "zero_point_terms": "They are harmonic, from the vibrations of 9 atoms at and around the reacting bonds, with all the others held.", "warnings": "The optimiser's points go through the program's interface for dynamics, which can warn of a trajectory's energy whenever the search jumps to an unrelated structure. A real change of electronic state at a given structure shows against its single point, and is then listed as a doubt."}, "known_errors": ["For five abstractions of H from silanes and germane by H or Br atoms in the gas, whose measured activation energies are 0.03 to 0.22 eV, r²SCAN+rVV10 and HSE06-D3(BJ) gave no barrier, and CCSD(T) on r²SCAN+rVV10's paths was 67% too low, so all missed our mark. The highest step of one atom's removal didn't predict the measured activation energies of eight whole etches of Si and SiO₂, and missed our mark. Three of those, all by halogens or their atoms, had a stage for which no path to a stable product was found, and the other five were off by 0.8 eV on average (about 80%).", "In a random 44 steps with a whole barrier, a harder search from another seed moved that by a mean 0.04 eV (3%), and lowered no highest saddle by over 0.05 eV, but in two it found only a barrier 0.3 or 0.5 eV (5 or 48%) higher. Of eight with a partial or stray path, it lowered one by 1.05 eV (75% of those barriers' mean). Of 11 with no barrier, it gave a saddle in one. ", "Energies are electronic ones, extrapolated to no smearing, with no zero-point, thermal or entropy terms and no spin–orbit coupling. They hold for this slab and coverage, and the slab's size wasn't varied for this case.", "A surface that earlier steps prepared may not be in its lowest form. "], "doubts": ["Semilocal DFT spreads an unpaired electron too widely, which usually lowers a radical's barriers, and can remove them.", "Some of these results are doubtful; see the notes after them."], "reacting_bonds": {"mechanism_searched": "The radical binds to the reacting Si atom, and the bond parts. An attack on the bond's other atom is another step.", "site_and_mechanism": "directly", "bonds_to_form": ["Si49–F83"], "bonds_to_break": ["Si49–Ge41"]}, "outcome": "No barrier was found along this path. DFT followed it to the reacted state. It starts 0.23 eV below the reactants apart, with the gas's nearest atom 3.1 Å from one of the surface's. The etchant was led in along one line, and was let go 2.1 Å from the atom at which it was aimed. From any point to a later one the energy rose by no more than 0.01 eV. A free etchant may well be drawn to another atom first.", "values": [{"quantity": "barrier from the path's start to its end", "definition": "No saddle was found, in r²SCAN+rVV10. The other methods didn't test that.", "eV": {"r²SCAN+rVV10": 0.0}}, {"quantity": "reaction energy", "definition": "The energy of the path's end less that of the reactants apart. It's negative where the step releases energy. The product is the minimum in which this path ends, and may not be the lowest.", "eV": {"r²SCAN+rVV10": -4.2, "CCSD(T) on a cluster": -4.06, "HSE06-D3(BJ)": -3.93, "rev-vdW-DF2": -4.3, "RPBE": -3.92, "ωB97M-V on a cluster": -4.11}, "agreement": "The slab's 3 methods with dispersion agree on the sign, and span 0.37 eV, or 9% of r²SCAN+rVV10's value. RPBE, without dispersion, has the same sign as r²SCAN+rVV10.", "zero_point_term_to_add_eV": {"r²SCAN+rVV10": 0.07}}], "notes": ["A separate search over sites and conformers found no product of this equation alone that lies more than 0.05 eV below this path's.", "rev-vdW-DF2's values are less sure, since the program warned of the path's end (changed spin)."], "states": {"about": "All of these are r²SCAN+rVV10's, unless a key names another method. An atom's number is its place in the cell, and a bonded neighbour is any atom within about 1.3 times the sum of the covalent radii, which at a saddle can be a mere contact. Energies count from the surface before the step, with any arriving gas far away. Bader's charges are left out where their basins were doubtful, and on a slab with covalent bonds between like atoms, where their signs can mislead. Löwdin's are on another scale, and are too positive by the electrons that their orbitals miss, as their mean shows. Atoms' moments are Hirshfeld's. A slab's gap and edges are those of the whole thin slab at its k-points, surface states and underside included, so they aren't the material's own. Those points omit Γ, so they can overstate even the slab's gap, and serve only to compare states. The dipole is the whole cell's, and is positive where its positive end is on top.", "in_order": [{"state": "the surface before the step", "is": "a minimum", "lengths_Å": {"Si49–Ge41": 2.37}, "bonded_neighbours_Å": {"Ge41": "Si49 2.37, Si50 2.39, Si37 2.39, Si34 2.40", "Si49": "F81 1.58, F73 1.60, Ge48 2.37, Ge41 2.37"}, "loewdin_charges_e": {"Ge41": -0.22, "Si49": 1.3, "mean of all atoms": 0.04}, "gap_eV": {"r²SCAN+rVV10": 1.44, "HSE06-D3(BJ)": 1.89}, "band_edges_from_the_vacuum_eV": {"r²SCAN+rVV10": {"highest_filled": -6.83, "lowest_empty": -5.39}, "HSE06-D3(BJ)": {"highest_filled": -7.21, "lowest_empty": -5.32}}, "dipole_e_Å": -1.12}, {"state": "the arriving gas", "is": "an atom of F", "bonded_neighbours_Å": {"F83": "none"}, "loewdin_charges_e": {"F83": 0.0, "mean of all atoms": 0.0}, "moments_muB": {"molecule": 1.0, "F83": 1.0}}, {"state": "the path's start", "is": "no minimum, but the outer end of the line along which the etchant was led", "energy_eV": -0.23, "lengths_Å": {"Si49–F83": 3.65, "Si49–Ge41": 2.37}}, {"state": "the path's end", "is": "a minimum", "energy_eV": -4.2, "lengths_Å": {"Si49–F83": 1.58, "Si49–Ge41": 3.71}, "bonded_neighbours_Å": {"Ge41": "Si37 2.36, Si50 2.37, Si34 2.39", "Si49": "F81 1.56, F83 1.58, F73 1.58, Ge48 2.38", "F83": "Si49 1.58"}, "loewdin_charges_e": {"Ge41": -0.08, "Si49": 1.72, "F83": -0.46, "mean of all atoms": 0.04}, "moments_muB": {"cell": 1.0, "Ge41": 0.48}, "gap_eV": {"r²SCAN+rVV10": 0.64, "HSE06-D3(BJ)": 1.01}, "dipole_e_Å": -1.11}]}, "structures": {"about": "Positions in Å of the reacting groups and the atoms that hold them, with the vacuum along +z. The minima and saddles are r²SCAN+rVV10's. The slab is periodic in its plane, so two bonded atoms may be printed a cell apart.", "the path's start": "Si34 2.72 8.19 12.43; Si37 5.43 5.41 12.28; Ge41 4.15 6.79 13.74; Ge48 1.35 4.00 13.77; Si49 2.61 5.56 15.05; Si50 5.98 7.68 15.00; F73 1.56 6.65 15.56; F81 3.30 4.90 16.29; F83 0.99 5.45 18.31", "the path's end": "Si34 2.70 8.16 12.43; Si37 5.46 5.41 12.24; Ge41 4.16 6.76 13.69; Ge48 1.35 4.03 13.82; Si49 1.57 5.24 15.86; Si50 5.95 7.63 14.99; F73 2.17 6.71 15.82; F81 2.23 4.47 17.04; F83 0.03 5.45 16.19"}, "notes_on_the_results": {"doubts": ["A lower electronic state turned up at the path's end, and was relaxed there. The path itself was followed in a higher one."]}, "run_times": ["r²SCAN+rVV10 relaxation, with the learned potential PET-MAD choosing the steps, 14 runs (80 to 83 atoms): 29 to 5,061 s each on 16 vCPUs (AMD EPYC, Intel Xeon).", "r²SCAN+rVV10 single point, with a search for lower electronic states, 19 runs (80 to 83 atoms): 52 to 972 s each on 16 vCPUs (AMD EPYC, Intel Xeon).", "search for the lowest product with the learned potential PET-MAD and D3(BJ), 2 runs (82 to 83 atoms): 293 to 394 s each on 16 vCPUs (AMD EPYC).", "r²SCAN+rVV10 relaxation of a molecule in the DFT code, with the learned potential PET-MAD choosing the steps, 2 runs (1 to 2 atoms): 16 to 19 s each on 8 vCPUs (AMD EPYC).", "r²SCAN+rVV10 single point of a molecule in the DFT code, with a search for lower electronic states, 2 runs (1 to 2 atoms): 18 to 22 s each on 8 vCPUs (AMD EPYC).", "relaxations with the learned potential PET-MAD and D3(BJ) (82 atoms): 124 s on 8 vCPUs (AMD EPYC).", "search for the step's paths with the learned potential PET-MAD and D3(BJ) (83 atoms): 1,560 s on 16 vCPUs (AMD EPYC).", "starts for a second search with the learned potential PET-MAD and D3(BJ) (83 atoms): 135 s on 8 vCPUs (AMD EPYC).", "searches for saddles and their ends with a learned potential, and not DFT (83 atoms): 46 s on one shared H100.", "r²SCAN+rVV10 search for saddles and their ends in the DFT code, with the learned potential PET-MAD choosing the steps (83 atoms): 1,639 s on 16 vCPUs (AMD EPYC).", "first guesses at the step's saddles with the learned potential PET-MAD and D3(BJ) (83 atoms): 236 s on 16 vCPUs (AMD EPYC).", "relaxations with a learned potential, and not DFT (83 atoms): 26 s on one shared H100.", "checks of the proposed structures with the learned potential PET-MAD and D3(BJ) (83 atoms): 11 s on 8 vCPUs (Intel Xeon).", "rev-vdW-DF2 single point of a molecule in the DFT code, with a search for lower electronic states (1 atoms): 17 s on 8 vCPUs (AMD EPYC).", "RPBE single point of a molecule in the DFT code, with a search for lower electronic states (1 atoms): 8 s on 8 vCPUs (AMD EPYC).", "HSE06-D3(BJ) single point of a molecule in the DFT code, with a search for lower electronic states (1 atoms): 10 s on 8 vCPUs (AMD EPYC).", "rev-vdW-DF2 single point, with a search for lower electronic states, 2 runs (82 to 83 atoms): 83 to 111 s each on 16 vCPUs (AMD EPYC, Intel Xeon).", "RPBE single point, with a search for lower electronic states, 2 runs (82 to 83 atoms): 38 to 85 s each on 16 vCPUs (AMD EPYC).", "HSE06-D3(BJ) single point, with a search for lower electronic states (82 atoms): 15 s on one H200.", "rev-vdW-DF2 single points on 3 structures in the DFT code, with a search for lower electronic states (83 atoms): 269 s on 16 vCPUs (AMD EPYC).", "RPBE single points on 3 structures in the DFT code, with a search for lower electronic states (83 atoms): 165 s on 16 vCPUs (AMD EPYC).", "HSE06-D3(BJ) single points on 3 structures in the DFT code, with a search for lower electronic states (83 atoms): 45 s on one H200.", "r²SCAN+rVV10 force constants by finite differences in the DFT code, 5 runs (82 to 83 atoms): 409 to 1,602 s each on 16 vCPUs (AMD EPYC).", "r²SCAN+rVV10 force constants by finite differences in the DFT code (1 atoms): 24 s on 8 vCPUs (AMD EPYC).", "search for open lines to the bond with the learned potential PET-MAD and D3(BJ) (83 atoms): 562 s on 16 vCPUs (Intel Xeon).", "r²SCAN+rVV10 search for a direct attack in the DFT code, with the learned potential PET-MAD choosing the steps, 5 runs (83 atoms): 1,324 to 3,754 s each on 16 vCPUs (AMD EPYC, Intel Xeon).", "search for an intact product with the learned potential PET-MAD and D3(BJ) (83 atoms): 361 s on 16 vCPUs (AMD EPYC).", "HSE06-D3(BJ) single point, with a search for lower electronic states (83 atoms): 18 s on one H100.", "single points of a molecule or a capped cluster in HSE06-D3(BJ), ωB97M-V, r²SCAN+rVV10, in a triple-zeta basis, in the DFT code, 3 runs (1 to 21 atoms): 3 to 39 s each on 8 vCPUs (AMD EPYC).", "CCSD(T) of a molecule or a capped cluster in a triple-zeta basis, with MP2 in a quadruple-zeta one, in the DFT code, 2 runs (20 to 21 atoms): 47 to 289 s each on 32 vCPUs (AMD EPYC).", "CCSD(T) of a molecule or a capped cluster in a triple-zeta basis, with MP2 in a quadruple-zeta one, in the DFT code (1 atoms): 5 s on 8 vCPUs (AMD EPYC)."]}